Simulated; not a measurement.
{"formula": "SrH2", "space_group": "P6_3/mmc", "property": "band gap", "method": {"name": "HSE06, without phonons or spin–orbit coupling, but for the values that name the coupling", "program": "dft", "known_error": "In our tests on 150 semiconductors to which it gave 1 to 4 eV, HSE06 missed the measured gap by 0.3 eV on average, and was up to about 1 eV too narrow in ionic ones."}, "notes": ["HSE06's band edges were sought on its k-mesh, at points where the ground state's bands lie at or near their edges, and where its own levels pointed to a narrower gap. So a place that symmetry doesn't fix is usually taken from those bands, and is only rough.", "Coordinates of k are in the reciprocal axes of the conventional cell.", "The remaining notes are on the crystal's structure and ground state.", "A real form can lie above another if it is made at high pressure or temperature. DFT can also misrank two forms, as r²SCAN puts rutile above anatase, and hcp Co above bcc."], "structure": {"cell": {"a": 4.107, "c": 5.698}, "sites": [["Sr", "2c", "1/3", "2/3", 0.25], ["H", "2a", 0, 0, 0], ["H", "2d", "1/3", "2/3", 0.75]], "relaxed_in": "r²SCAN", "starting_structure": "a calculated one from the Materials Project"}, "values": {"band_gap_eV": 2.17, "gap_type": "indirect", "valence_top_at": "Γ", "conduction_bottom_at": "H", "least_direct_gap_eV": 3.97, "least_direct_gap_at": "near k = (0, 0, 0.2)", "band_gap_with_spin_orbit_eV": 2.16}, "ground_state": {"method": "r²SCAN", "program": "dft", "energy_above_hull_meV_per_atom": 45, "band_gap_eV": 1.82, "magnetic_order": "none"}, "notes_on_the_results": {"notes": ["The gap with spin–orbit coupling is HSE06's, less the 0.01 eV that the coupling takes from the gap in r²SCAN on this structure.", "The remaining notes are on the crystal's structure and ground state.", "The crystal's relaxation began in space group Cmcm with 6 atoms in the primitive cell, and ended within 0.03 Å of the higher symmetry of space group P6_3/mmc.", "The crystal lies 45 meV per atom above another structure of this formula, a measured one (COD 4030810) in space group Pnma."]}, "run_times": {"this_property": ["HSE06 single point with band energies (6 atoms, 144 k-points, bands at 1 k-point): 7 s on 16 vCPUs (AMD EPYC).", "r²SCAN+SOC single point with band energies (6 atoms, 96 k-points, with a search for the band edges over many further k-points): 5 s on 16 vCPUs (AMD EPYC).", "Together these used 3.2 vCPU-minutes.", "Of these, the runs added for a study of the band edges with spin–orbit coupling (methods run: r²SCAN+SOC) used 80 vCPU-seconds.", "A calculation may also rest on runs that weren't added for it."]}}